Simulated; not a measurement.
{"formula": "SrLaMnTiO6", "space_group": "P2/c", "property": "electric field gradients and quadrupole couplings", "method": {"name": "r²SCAN+U (U = 1.7 eV on Mn and 1.4 eV on Ti)", "program": "dft", "known_error": "In our tests on 74 crystals, none a known magnet or with a U, 83 quadrupole couplings lay typically 10% from the measured ones, but small ones can be far off, and in four salts with nearly degenerate d orbitals Fe's Mössbauer splittings were mostly 1.6 to 3 times too large."}, "notes": ["The gradients are for atoms at rest. Vzz is the tensor's principal value of largest size. A coupling is the size of eQVzz/h, for the isotope's tabulated quadrupole moment Q (Stone, IAEA, INDC(NDS)-0833, 2021). A site's number counts its element's sites in the structure's order.", "The gradients are those of the magnetic state, whose order, uneven filling of the orbitals or slight distortion can give a site a gradient or an asymmetry that the structure's symmetry forbids. Where it makes a site's atoms differ, the largest is given. An NQR line leaves out the hyperfine field of that order, which would split it.", "The remaining notes are on the crystal's structure and ground state.", "r²SCAN+U can choose the wrong magnetic order, or give one to a crystal that really has none."], "caution": "Some of these results are doubtful; see the notes after them.", "values": {"sites": {"Sr1": {"Vzz_1e21_V_per_m2": -4.04, "asymmetry": 0.24, "isotope": "87Sr", "quadrupole_coupling_size_MHz": 29.8, "highest_NQR_line_MHz": 4.94}, "Sr2": {"Vzz_1e21_V_per_m2": -2.64, "asymmetry": 0.18, "isotope": "87Sr", "quadrupole_coupling_size_MHz": 19.4, "highest_NQR_line_MHz": 3.23}, "La1": {"Vzz_1e21_V_per_m2": -8.03, "asymmetry": 0.93, "isotope": "139La", "quadrupole_coupling_size_MHz": 40.0, "highest_NQR_line_MHz": 7.77}, "La2": {"Vzz_1e21_V_per_m2": -9.3, "asymmetry": 0.64, "isotope": "139La", "quadrupole_coupling_size_MHz": 46.3, "highest_NQR_line_MHz": 9.49}, "Mn": {"Vzz_1e21_V_per_m2": -0.26, "asymmetry": 0.72, "Vzz_axis": "at 64° to its shortest bond (to O)", "isotope": "55Mn", "quadrupole_coupling_size_MHz": 2.08, "highest_NQR_line_MHz": 0.575}, "Ti": {"Vzz_1e21_V_per_m2": -1.4, "asymmetry": 0.97, "isotope": "49Ti", "quadrupole_coupling_size_MHz": 8.39, "highest_NQR_line_MHz": 1.62}, "O1": {"Vzz_1e21_V_per_m2": 6.23, "asymmetry": 0.21, "isotope": "17O", "quadrupole_coupling_size_MHz": 3.86, "highest_NQR_line_MHz": 1.15}, "O2": {"Vzz_1e21_V_per_m2": 1.97, "asymmetry": 0.29, "isotope": "17O", "quadrupole_coupling_size_MHz": 1.22, "highest_NQR_line_MHz": 0.36}, "O3": {"Vzz_1e21_V_per_m2": 7.08, "asymmetry": 0.22, "isotope": "17O", "quadrupole_coupling_size_MHz": 4.38, "highest_NQR_line_MHz": 1.3}, "O4": {"Vzz_1e21_V_per_m2": 1.85, "asymmetry": 0.43, "isotope": "17O", "quadrupole_coupling_size_MHz": 1.15, "highest_NQR_line_MHz": 0.332}, "O5": {"Vzz_1e21_V_per_m2": 3.26, "asymmetry": 0.34, "isotope": "17O", "quadrupole_coupling_size_MHz": 2.02, "highest_NQR_line_MHz": 0.593}, "O6": {"Vzz_1e21_V_per_m2": 2.58, "asymmetry": 0.38, "isotope": "17O", "quadrupole_coupling_size_MHz": 1.6, "highest_NQR_line_MHz": 0.466}, "O7": {"Vzz_1e21_V_per_m2": 1.84, "asymmetry": 0.49, "isotope": "17O", "quadrupole_coupling_size_MHz": 1.14, "highest_NQR_line_MHz": 0.327}, "O8": {"Vzz_1e21_V_per_m2": 7.48, "asymmetry": 0.09, "isotope": "17O", "quadrupole_coupling_size_MHz": 4.63, "highest_NQR_line_MHz": 1.39}}}, "structure": {"cell": {"a": 7.858, "b": 11.044, "c": 5.53, "beta": 90.42}, "sites": [["Sr", "2e", 0, 0.1251, 0.25], ["Sr", "2f", 0.5, 0.1278, 0.25], ["La", "2e", 0, 0.6228, 0.25], ["La", "2f", 0.5, 0.6246, 0.25], ["Mn", "4g", 0.2507, 0.3744, 0.247], ["Ti", "4g", 0.2493, 0.1243, 0.756], ["O", "2e", 0, 0.3939, 0.25], ["O", "2e", 0, 0.8869, 0.25], ["O", "2f", 0.5, 0.366, 0.25], ["O", "2f", 0.5, 0.8579, 0.25], ["O", "4g", 0.2367, 0.2315, 0.0282], ["O", "4g", 0.2366, 0.2695, 0.551], ["O", "4g", 0.263, 0.016, 0.4722], ["O", "4g", 0.2634, 0.4809, 0.9562]], "relaxed_in": "r²SCAN+U (U = 1.7 eV on Mn and 1.4 eV on Ti)", "starting_structure": "a calculated one from the Materials Project"}, "ground_state": {"method": "r²SCAN+U", "program": "dft", "energy_above_hull_meV_per_atom": 10, "magnetic_order": "ferromagnetic", "kind_of_order_is_decided_in_this_method": false}, "notes_on_the_results": {"notes": ["At Mn, a coarser mesh of k-points changes the gradient by 7%.", "By Löwdin's projections, Mn's d orbitals hold 5.07 electrons, and dxy + dx²−y² − (dxz + dyz)/2 − dz² is −0.03, with z along the axis of Vzz. These counts move charge from anions to cations, so they compare only between sites with like neighbours, and to about 0.03 electron. A positive imbalance makes Vzz more positive, but uneven p orbitals, which aren't counted, often outweigh it.", "At Sr1, Sr2, La1, La2, Ti, O1, O2, O3, O4, O5, O6, O7 and O8, a coarser mesh of k-points may change the gradient by up to a quarter, or by 0.04 × 10²¹ V/m² where it is small.", "Where the asymmetry is near 1, Vzz's sign and axis say little.", "The remaining notes are on the crystal's structure and ground state.", "Learned potentials relaxed some other structures of this formula and put them higher, and DFT didn't calculate them, so one may still be lower.", "The magnetic order is undecided, since the lowest states are too close to rank with confidence.", "The electrons with a U may settle in several states, and this is the lowest that a search found in this cell.", "The ground state's Fermi level lies about 1.6 eV above a gap of about 0.4 eV, with 4 electrons between them for every 40 atoms.", "The crystal comes out as a metal with its U, which suits insulators: a U favours moments, and an order of charges or orbitals that would open a gap can be missed."]}, "run_times": {"this_property": ["r²SCAN+U single point with electric field gradients, 2 runs (40 atoms, spin-polarised): 1.9 min (108 k-points) and 4.3 min (210 k-points) on 16 vCPUs (Intel Xeon).", "r²SCAN+U single point (40 atoms, 216 k-points, spin-polarised): 5.6 min on 16 vCPUs (Intel Xeon).", "Together these used 3.1 vCPU-hours."]}}